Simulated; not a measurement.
{"property": "core-level binding energies and their shifts (XPS)", "surface": "dried amorphous SiO₂, with strained, exposed Si and 1.4 free OH per nm²", "species": "BF3 (boron trifluoride), after a reaction on the surface. It is split into BF2 (bonded to the surface's O) and F (bonded to the surface's Si). Within the adsorbate 1 B–F bond opened. Within the slab 1 Si–O bond opened.", "series": ["Core levels of the products of the adsorption of the compounds MF3 on dried amorphous SiO₂, with strained, exposed Si and 1.4 free OH per nm², changing the central atom M", "Core levels of the products of the adsorption of BF3 on amorphous SiO₂, changing how the surface is ended"], "slab": "The slab was cut from a glass that the learned potential PET-MAD-S 1.6 quenched from the melt, and that r²SCAN+rVV10 relaxed to zero stress. Its lower part is held, and the cut bonds there are capped with H or OH. That potential chose which silanols to condense, and annealed the top, and r²SCAN+rVV10 then chose among several forms. Here its cell has 58 O, 29 Si, 8 H, B and 3 F in all, on 1.45 nm², which makes 0.69 of the added species per nm². This is one patch of 1.5 nm² of one glass, whose sites differ from each other and from other patches'. It has strained small rings, and hollows about 5 Å deep. Its two silanols are a vicinal pair, with no hydrogen bond. One top Si is strongly flattened, and may be unusually reactive. The clean face is metastable, as a rearranged form of a slab of 95 atoms lies about 2.4 eV lower in r²SCAN+rVV10.", "definition": "A binding energy is the energy that takes one electron out of that atom's core shell, with the other electrons relaxed and the nuclei held, as in the main line of an X-ray photoelectron spectrum (XPS). It counts from the clean face's vacuum level, with the substrate's own lines held where they are on the clean face, as spectra are aligned in practice. A measured spectrum counts from the sample's Fermi level, and so lies several eV lower, so it's the distances between the lines here, the substrate's included, that compare with one. A shift is this line less the other, so that a positive one is a higher binding energy. Its initial-state part is the change in the depth of the shell's Kohn–Sham level without a hole, and its final-state part is the rest, which is negative where the hole is better screened. Satellites, multiplets and vibrations are left out.", "method": "Plane-wave PAW DFT in VASP 6.6.1, in r²SCAN, HSE06 and PBEsol, all on that one structure, with a cutoff of 450 eV, real-space projectors, Gaussian smearing of 0.05 eV, the Γ point, and the Coulomb kernel cut off across the vacuum. The PAW files are O, Si_GW, H, B and F. Each energy is the difference of two self-consistent total energies, with and without the hole (ΔSCF). The hole is spherical and has no spin, and the rest of the core is frozen. The runs have no spin. The electron leaves the slab. Our own classical correction turns the thin slab, with a hole in every cell, into a thick solid with one hole. It treats the hole as a charge in a layered dielectric (after Komsa and Pasquarello, Phys. Rev. Lett. 110, 095505, 2013), whose permittivity is the slab's own answer to a field in r²SCAN. With a hole the bands' fillings are held, with few or no empty bands, so VASP's warnings of too few bands and of their order are expected. The energy is minimised until a step gains under 3 meV, or for at most 16 steps (twice, if those still gain over 30), in PBEsol from the ground state's orbitals, and then in each other functional from the last one's. That aims at the state which grows out of the ground state, though where the hole pulls an empty level down, electrons can drift into it. Charges are Bader's, from critic2, and count the hole's own. They're only a rough guide to a shift, since a hole makes its atom's basin swell, and the border between two atoms of one element moves easily. So a species' gain of Bader electrons overstates what the hole draws from the slab, most of all where its atom is bonded to the surface. A bond here is a distance within about 0.4 Å of the sum of two covalent radii.", "scale": "The calculation gives only differences, so each functional is made to match one measured line of each element, which no shift depends on: B 1s at 199.98 eV in BCl3 gas (as given by Beach, 1985); F 1s at 694.31 eV in HF gas (as given by Beach, 1985); Si 2p3/2 at 107.1 eV in SiH4 gas (our estimate from the 107.3 eV that Ozaki et al., 2016 give for Si 2p, which we take for the doublet's centre); O 1s at 539.9 eV in H2O gas (as given by Ozaki et al., 2016).", "known_errors": "Our lab check was on OH, water and small molecules on oxides, half of them on TiO₂. r²SCAN missed 14 measured shifts between two lines of one element in one sample by 0.30 eV on average, or 11% of their mean size (HSE06 by 0.31 eV and PBEsol by 0.29 eV), and by 1.1 at most, and had the right sign in 14 of the 14 of 0.2 eV or more. It missed 4 distances between lines of unlike elements by 0.34 eV on average, or 0.16% (HSE06 by 0.26 eV and PBEsol by 0.53 eV), and by 0.5 at most. That met our own marks. It had no case like this one, with such a species on this sort of substrate, so these values' errors may be larger. On the molecules by which we chose the PAW files, r²SCAN's shifts differed on average from those of all-electron PySCF, whose whole core relaxes, by 0.10 eV for B (3%; 5 molecules; 0.12 eV in the final-state part alone), 0.03 eV for F (3%; 8 molecules; 0.01 eV in the final-state part alone), 0.18 eV for Si (7%; 6 molecules; 0.11 eV in the final-state part alone) and 0.03 eV for O (2%; 8 molecules; 0.05 eV in the final-state part alone). In tests on a few insulators and semiconductors, a line moved by 0.03 eV on average and 0.16 at most with the holes twice as far apart, at the same coverage (21 holes, in PBEsol); by 0.03 eV on average and 0.10 at most with a thicker slab (9 holes, in PBEsol); by 0.01 eV on average and 0.08 at most with a finer k-mesh (15 holes, in PBEsol); by 0.03 eV on average and 0.13 at most with a cutoff of 600 eV and exact projectors (9 holes, in r²SCAN). Between our thin slabs of one compound, the distance of the substrate's own lines from each other varies by up to about 0.4 eV (0.7 in SrTiO₃). No shift of a surface species from a free molecule was checked against measurements, and such a one also has the error of the face's vacuum level. The lines are for this coverage, and include the field of the species in the other cells. In three PBEsol tests outside metals, a quarter of the coverage moved a line by 0.14 to 0.37 eV, or 14 to 27% of the species' change to the vacuum level. A line also depends on its structure: bonds 0.02 Å shorter moved one molecule's Hf 4f by 0.22 eV.", "substrate": {"about": "Its own lines are of a hole on one atom near the clean slab's middle, which is only 5 Å under its outermost atoms, moved by their initial-state shifts to the mean of that element's atoms there.", "binding_energy_eV": {"Si 2p3/2": {"r²SCAN": 108.81, "HSE06": 108.85, "PBEsol": 108.57}, "O 1s": {"r²SCAN": 538.17, "HSE06": 538.16, "PBEsol": 538.18}}, "standard_deviation_of_those_atoms'_levels_in_r²SCAN_eV": {"Si": 0.18, "O": 0.16}, "electronic_permittivity_in_the_slab's_middle_in_r²SCAN": 2.3, "change_of_the_vacuum_level_from_the_clean_face's_in_r²SCAN_eV": 0.16}, "lines": [{"line": "B 1s", "atom": "B1", "which_is": "B in BF2, bonded to 2 F, and to O of the surface", "atoms_like_it_with_itself": 1, "bond_lengths_ang": {"F": [1.32, 1.34], "surface O": [1.33]}, "height_over_the_clean_face's_outermost_heavy_atom_ang": -0.8, "binding_energy_eV": {"r²SCAN": 200.96, "HSE06": 200.9, "PBEsol": 200.77}, "shifts": [{"from": "free BF3's B bonded to 3 F", "eV": {"r²SCAN": -1.95, "HSE06": -1.95, "PBEsol": -1.98}, "initial-state_part_in_r²SCAN_eV": -0.28, "final-state_part_in_r²SCAN_eV": -1.67}], "in_r²SCAN": {"bader_charge_without_and_with_the_hole_e": [2.43, 2.36], "species'_gain_of_bader_electrons_with_the_hole": 0.52, "correction_for_the_hole's_images_already_included_eV": 2.21}}, {"line": "F 1s", "atom": "F2", "which_is": "F, bonded to Si of the surface", "atoms_like_it_with_itself": 1, "bond_lengths_ang": {"surface Si": [1.58]}, "height_over_the_clean_face's_outermost_heavy_atom_ang": -0.1, "binding_energy_eV": {"r²SCAN": 692.74, "HSE06": 692.7, "PBEsol": 692.69}, "shifts": [{"from": "free BF3's F bonded to B", "eV": {"r²SCAN": -2.07, "HSE06": -2.11, "PBEsol": -2.09}, "initial-state_part_in_r²SCAN_eV": -0.66, "final-state_part_in_r²SCAN_eV": -1.41}], "in_r²SCAN": {"bader_charge_without_and_with_the_hole_e": [-0.84, 0.01], "species'_gain_of_bader_electrons_with_the_hole": 0.15, "correction_for_the_hole's_images_already_included_eV": 2.25}}, {"line": "F 1s", "atom": "F3", "which_is": "F in BF2, bonded to B", "atoms_like_it_with_itself": 2, "bond_lengths_ang": {"B": [1.32]}, "height_over_the_clean_face's_outermost_heavy_atom_ang": -0.9, "binding_energy_eV": {"r²SCAN": 693.42, "HSE06": 693.41, "PBEsol": 693.33}, "shifts": [{"from": "free BF3's F bonded to B", "eV": {"r²SCAN": -1.39, "HSE06": -1.4, "PBEsol": -1.46}, "initial-state_part_in_r²SCAN_eV": -0.05, "final-state_part_in_r²SCAN_eV": -1.34}], "in_r²SCAN": {"bader_charge_without_and_with_the_hole_e": [-0.83, 0.0], "species'_gain_of_bader_electrons_with_the_hole": 0.14, "range_of_the_like_atoms'_initial-state_shifts_from_this_one_eV": [0.0, 0.23], "correction_for_the_hole's_images_already_included_eV": 2.21}}, {"line": "Si 2p3/2", "atom": "Si4", "which_is": "surface Si bonded to 3 O, and to F of the species", "atoms_like_it_with_itself": 1, "bond_lengths_ang": {"O": [1.61, 1.61, 1.62], "species F": [1.58]}, "height_over_the_clean_face's_outermost_heavy_atom_ang": -1.5, "binding_energy_eV": {"r²SCAN": 109.31, "HSE06": 109.37, "PBEsol": 109.06}, "shifts": [{"from": "the substrate's own line", "eV": {"r²SCAN": 0.5, "HSE06": 0.52, "PBEsol": 0.49}, "initial-state_part_in_r²SCAN_eV": 0.17, "final-state_part_in_r²SCAN_eV": 0.33}], "in_r²SCAN": {"bader_charge_without_and_with_the_hole_e": [3.25, 3.54], "correction_for_the_hole's_images_already_included_eV": 2.14}}, {"line": "O 1s", "atom": "O5", "which_is": "surface O bonded to Si, and to B of the species", "atoms_like_it_with_itself": 1, "bond_lengths_ang": {"Si": [1.64], "species B": [1.33]}, "height_over_the_clean_face's_outermost_heavy_atom_ang": -0.9, "binding_energy_eV": {"r²SCAN": 538.98, "HSE06": 538.98, "PBEsol": 538.97}, "shifts": [{"from": "the substrate's own line", "eV": {"r²SCAN": 0.82, "HSE06": 0.82, "PBEsol": 0.8}, "initial-state_part_in_r²SCAN_eV": 0.44, "final-state_part_in_r²SCAN_eV": 0.38}], "in_r²SCAN": {"bader_charge_without_and_with_the_hole_e": [-1.6, -0.89], "correction_for_the_hole's_images_already_included_eV": 2.19}}], "agreement_of_the_functionals": {"shifts_whose_sign_they_agree_on": 5, "shifts_whose_sign_they_disagree_on": 0, "their_mean_span": "0.04 eV, or 3% of the shifts' mean size"}, "clean_face's_top_atoms'_binding_energies_in_r²SCAN_eV": ["O bonded to H and Si, 0.3 Å deep: 538.64", "Si bonded to 4 O, 1.1 Å deep: 109.34", "O bonded to 2 Si, 1.6 Å deep: 537.91"], "structure": {"about": "In Å, with z along the outward normal. The atoms with lines are numbered, and the rest of the species and the slab's nearest atoms follow.", "cell_ang": [[12.048, 0.0, 0.0], [-0.184, 12.041, 0.0], [0.0, 0.0, 20.0]], "atoms": ["B1 0.00 0.00 0.00", "F2 3.58 3.47 0.68", "F3 1.19 -0.56 -0.14", "Si4 2.78 3.31 -0.67", "O5 -0.20 1.31 -0.15", "F -1.00 -0.82 0.34", "O 3.38 4.38 -1.72", "O 1.27 3.76 -0.40", "O 3.02 1.79 -1.19", "Si -1.46 2.23 -0.65", "H -0.41 -2.57 0.46", "O -1.43 2.12 -2.31", "O -1.21 3.74 -0.06", "O -2.83 1.52 -0.15", "O -0.16 -3.49 0.59", "Si 3.07 4.84 -3.23", "O 0.66 0.63 -2.96", "Si 4.03 1.04 -2.24", "O -0.89 -1.78 -2.54", "Si 0.00 4.78 -0.52", "O -3.09 -0.25 -2.08", "O 4.99 2.19 -2.81", "Si -0.21 1.92 -3.37", "O 0.66 3.27 -3.17", "H 4.53 -5.38 0.75", "O 2.44 -3.70 -0.05", "O 1.66 -1.72 -3.29", "O 2.95 3.53 -4.19"]}, "run_times": ["the ground state of a slab in VASP, in PBEsol and then r²SCAN and then HSE06, with its answer to a field (99 atoms): 647 s on 16 vCPUs (AMD EPYC).", "a core hole of a slab in VASP, in PBEsol and then r²SCAN and then HSE06, 5 runs (99 atoms): 327 to 472 s each on 16 vCPUs (AMD EPYC, Intel Xeon)."]}